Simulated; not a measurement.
{"formula": "La2O3", "space_group": "P-3m1", "property": "orbital make-up of the electronic states", "method": {"name": "r²SCAN, with Löwdin's projections of the states", "program": "our DFT code", "known_error": "In our tests on 61 crystals, our DFT code and VASP agreed within 0.05 eV on a centre and 1 point on a share nine times in ten, but another choice of orbitals often changes a share by 10 to 60% of itself, and typically moves a centre by 0.1 eV, or by 0.3 for an early metal's d and 0.7 for a metal's p."}, "notes": ["Our DFT code projects the states on free atoms' orbitals, made orthogonal by Löwdin's method, and our own script averages over energy, so counts and shares are approximate.", "A shell's centre is the mean energy of the middle 80% of its filled states, over all its element's atoms, and its marks are the means around their 10% and 90% points. Its count includes its share of the bonds, so a formally empty shell has one too.", "What a shell has below the lowest energy that is counted, as in the 2s bands of N, O and F, is left out, so its count can be short.", "Energies are from the valence-band top, and states are counted down to −12 eV. A shell may have gaps between its marks, so its centre is a mean and needn't be a level. Weight in a distant band can pull a mark far out, and the centre too.", "The shares of the highest filled and the lowest empty state are means over any states that are degenerate with them. Those within 0.3 eV can differ, since a flatter band nearby can outweigh that state.", "The rest of the states lies in shells that aren't named, such as most elements' outer s, or in no orbital, as between the atoms. Most metals' empty p shells aren't projected on, so their neighbours' counts and shares take in part of that weight.", "The d shell of La is wide enough to take in part of the neighbours' states, so its weight in the filled states can be too high.", "The f shell of La is empty in the free atom, so its count is mixed in from other states, and its weight in the filled states depends much on the projection.", "r²SCAN puts the empty f levels of La too low, so their share of the lowest empty states can be too high.", "The remaining notes are on the crystal's structure and ground state.", "The gap in r²SCAN is typically 20 to 30% too narrow, by our tests."], "structure": {"cell": {"a": 3.935, "c": 6.126}, "sites": [["La", "2d", "1/3", "2/3", 0.2461], ["O", "1a", 0, 0, 0], ["O", "2d", "1/3", "2/3", 0.6461]], "relaxed_in": "r²SCAN", "starting_structure": "a calculated one from the Materials Project"}, "values": {"filled_shells": {"La 5d": {"electrons_per_atom": 1.2, "centre_eV": -1.79, "lower_mark_eV": -2.5, "upper_mark_eV": -0.7}, "La 4f": {"electrons_per_atom": 0.2, "centre_eV": -0.94, "lower_mark_eV": -2.1, "upper_mark_eV": -0.2}, "O 2p": {"electrons_per_atom": 4.8, "centre_eV": -1.2, "lower_mark_eV": -2.3, "upper_mark_eV": -0.2}}, "shares_within_0.3_eV_of_the_valence_band_top_percent": {"O 2p": 89, "La 4f": 4, "La 5d": 3, "the rest": 5}, "shares_within_0.3_eV_of_the_conduction_band_bottom_percent": {"La 5d": 64, "La 4f": 24, "O 2p": 10, "the rest": 2}, "shares_of_the_highest_filled_state_percent": {"O 2p": 92, "La 4f": 2, "the rest": 5}, "shares_of_the_lowest_empty_state_percent": {"La 5d": 76, "La 4f": 14, "O 2p": 9, "the rest": 2}}, "ground_state": {"method": "r²SCAN", "program": "our DFT code", "energy_above_hull_meV_per_atom": 0, "magnetic_order": "none"}, "run_times": {"this_property": ["Our DFT code, r²SCAN single point with density of states (5 atoms, 256 k-points, 2,304-point k-mesh for the density of states): 9 s on 4 vCPUs (AMD EPYC)."]}}